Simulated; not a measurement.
{"formula": "TlCuSc2S4", "space_group": "Cmcm", "property": "effective masses", "method": {"name": "r²SCAN without spin–orbit coupling or phonons, as the bare bands' conductivity masses, averaged over each edge's carriers at 300 K", "program": "The DFT code and BoltzTraP2 26.3.1"}, "notes": ["A carrier's mass is the harmonic mean over directions.", "The distance to the next band is the least at one k-point, among the states within 0.1 eV of the edge.", "Coordinates of k are in the reciprocal axes of the conventional cell.", "The remaining notes are on the crystal's structure and ground state.", "r²SCAN puts Cu's and Ag's filled d levels too high, so such a compound's gap is typically 0.6 to 1.1 eV too narrow, and can close."], "caution": "Some of these results are doubtful; see the notes after them.", "structure": {"cell": {"a": 3.776, "b": 13.07, "c": 13.286}, "sites": [["Tl", "4c", 0, 0.1105, 0.25], ["Cu", "4c", 0, 0.8305, 0.25], ["Sc", "8f", 0, 0.3675, 0.0638], ["S", "4a", 0, 0, 0], ["S", "4c", 0, 0.4289, 0.25], ["S", "8f", 0, 0.2589, 0.6032]], "relaxed_in": "r²SCAN", "starting_structure": "a calculated one from the Alexandria database"}, "values": {"electron_mass_mₑ": 0.82, "electron_masses_by_direction_mₑ": {"along a": 0.4, "along b": 1.4, "along c": 2.3}, "electron_density_of_states_mass_mₑ": 0.97, "effective_density_of_conduction_states_at_300_K_per_cm3": 2.4e+19, "conduction_bottom_at": "zone-boundary point k = (0, 1, 0)", "distance_to_the_next_conduction_band_eV": 0.0, "hole_mass_mₑ": 0.68, "hole_masses_by_direction_mₑ": {"along b": 0.5, "along a": 0.51, "along c": 2.3}, "hole_density_of_states_mass_mₑ": 0.79, "effective_density_of_valence_states_at_300_K_per_cm3": 1.8e+19, "valence_top_at": "Γ", "distance_to_the_next_valence_band_eV": 0.03}, "ground_state": {"method": "r²SCAN", "program": "dft", "energy_above_hull_meV_per_atom": 24, "magnetic_order": "none"}, "notes_on_the_results": {"notes": ["The gap of these bands, 0.68 eV, is well under HSE06's with spin–orbit coupling, 1.26, so their edges may be other states than the real ones, or have other shapes."], "on_the_method": {"known_error": "These bands' gap is far from HSE06's, which our tests don't cover, and a light band's mass can then be off by a factor of two or more."}}, "run_times": {"this_property": ["r²SCAN single point with band energies, 5 runs (16 atoms, 80 k-points): from 17 s (bands at 115 k-points) to 35 s (bands at 320 k-points) on 16 vCPUs (Intel Xeon), summing to 2.1 min.", "r²SCAN single point with band energies (16 atoms, 80 k-points, bands at 22 k-points): 26 s on 4 vCPUs (Intel Xeon).", "BoltzTraP2, band interpolation and Boltzmann transport (16 atoms, 5 bands, 397 irreducible k-points): 10 s on 4 vCPUs (Intel Xeon).", "Together these used 37 vCPU-minutes."]}}